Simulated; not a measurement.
{"fragment": "CHCHCHCHCCH", "formula": "C6H5", "face": "Mo(111)", "about": "Part of a network of reactions for the thermal atomic layer deposition of Mo on itself. The slab was cut from the crystal at rev-vdW-DF2's lattice (a = 3.149 Å), and is 9.7 Å thick, with its lowest 50% of atoms held. In rev-vdW-DF2 its surface energy is 8% above that of the lowest face that was tried, (110). In rev-vdW-DF2's tests of this slab with Cl, CO and an adatom, a finer k-mesh than the energies' moved an energy of adsorption by up to 0.03 eV (1.5%), a wider cell (where the site was the same) by 0.010 eV (0.6%), and more held layers by 0.06 eV (3.7%), where the percentages are of those energies' mean size.", "method": "Plane-wave PAW DFT. rev-vdW-DF2 made the structures and vibrations, from starts that learned potentials proposed, and r²SCAN+rVV10, optB88-vdW and RPBE are single points on those structures. optB88-vdW is close kin to rev-vdW-DF2, so their agreement shows little, and RPBE has no dispersion, so it binds large fragments too weakly. A star marks what is adsorbed. Each fragment is alone in its cell on a clean face, where a film that grows is crowded and rough. Energies are electronic, with no zero-point energy unless they say so. The slab is Mo84, with its lowest 42 atoms held, in a cell of 1.20 nm² by 25 Å, with a dipole correction. Its k-mesh is 2×2 shifted for structures and 3×3 shifted for energies, which are extrapolated from a Gaussian smearing of 0.2 eV. Each energy had a search for lower electronic states. rev-vdW-DF2's also tested for a magnet, and the other methods have spin only where it found one. Free molecules and solids were relaxed in rev-vdW-DF2 too, in cells and meshes of their own, and each method has one cutoff for them and the slab. Atoms count as bonded within 1.22 times the sum of their covalent radii plus 0.1 Å, and hollows of different stacking aren't told apart. Wavenumbers are with the slab held still, so by the reduced mass the stretch of a bond to one of its atoms is too low, by up to about half where that atom is much the lighter.", "search": "The learned potential PET-MAD relaxed 112 starts, which were made by docking it at random sites. It then tried 96 changes to the lowest. Another learned potential relaxed 144 more starts. DFT relaxed 5 of the proposed structures.", "known_errors": ["Against 9 binding energies of H, O and small molecules on Ru, Rh and Ir, derived from measurements, the mean absolute error was 0.33 eV (29% of the mean size) in rev-vdW-DF2, 0.49 (43%) in r²SCAN+rVV10, 0.33 (29%) in optB88-vdW and 0.29 (25%) in RPBE. In rev-vdW-DF2, all of them were too strong. RPBE's error is mostly that of NH₃ and two alkanes, which it binds too weakly or not at all. In rev-vdW-DF2, 7 differences between them of over 0.2 eV (0.61 on average) were 25% off, and 100% had the right sign. So rev-vdW-DF2 missed our pass mark (0.2 eV and 25%, with differences under 50% off and 85% right in sign). Trends between faces are barely tested. No measured case had a halogen, a precursor or a large ligand, or was on Mo or a compound.", "A random 75 early fragments were searched again, about three times as hard and from another seed. In rev-vdW-DF2 that found a state over 0.1 eV lower (3% of a mean formation energy) in 6 of them, by at most 0.8 eV. The larger ones among them had had about 50 to 65 starts on PET-MAD, where later ones have 112."], "first_starts_that_became_something_else_on_PET-MAD": {"cyclo[CCHCHCHCHCH]*": 2, "CHCHCHCHCC* + H*": 1, "CHCCHCHCHC* + H*": 1, "CHCHCCHCCH* + H*": 1}, "formation_energy_eV": {"reaction": "6 CH4(g) → CHCHCHCHCCH* + 9.5 H2(g)", "rev-vdW-DF2": 4.59, "r²SCAN+rVV10": 5.16, "optB88-vdW": 4.78, "RPBE": 6.82, "range": "2.23 eV, 42% of their mean size (0.57 eV without RPBE)", "signs": "agree"}, "in_rev-vdW-DF2": {"bonded": "C to 4 Mo (×2); C to 1 Mo (×2); C to 2 Mo (×2)", "bonds_to_the_slab_Å": {"C1–Mo(s)": [2.19, 2.31, 2.32, 2.35], "C3–Mo(s)": [2.19, 2.3, 2.4, 2.68], "C4–Mo(s)": [2.31], "C6–Mo(s)": [2.29], "C8–Mo(s)": [2.63, 2.67], "C10–Mo(s)": [2.16, 2.22]}, "own_bonds_Å": {"C1–C3": 1.46, "C3–C4": 1.45, "C4–C6": 1.43, "C6–C8": 1.44, "C8–C10": 1.46}, "bader_charge_e": -2.23, "bader_charges_e": {"C1": -0.7, "C3": -0.56, "C4": -0.17, "C6": -0.17, "C8": -0.14, "C10": -0.56}, "work_function_eV": {"clean": 4.27, "with_it": 4.06}, "d_band_centre_of_the_bonded_atoms_when_clean_eV": -0.17, "largest_move_of_a_slab_atom_Å": 0.2, "wavenumbers_cm-1": "142 181 220 252 294 311 334 345 433 501 530 589 632 687 720 784 795 820 884 903 1058 1077 1093 1217 1267 1358 1387 1408 2572 2812 2951 3018 3035", "poses_and_their_eV_above_it_on_the_structures_mesh": [["C to 4 Mo (×2); C to 1 Mo (×2); C to 2 Mo (×2)", 0.0], ["C to 4 Mo (×4); C to 1 Mo (×2); H to 2 Mo", 0.15], ["C to 4 Mo (×2); C to 1 Mo; C to 2 Mo (×3)", 0.35], ["C to 4 Mo (×2); C to 1 Mo (×3); C to 3 Mo", 0.49]], "structure_Å": "C1 0.00 0.00 0.66; H2 -0.39 0.52 1.59; C3 -0.13 -1.45 0.79; C4 -0.92 -2.13 1.80; H5 -0.44 -2.97 2.31; C6 -2.24 -1.82 2.24; H7 -2.64 -2.54 2.96; C8 -3.19 -0.80 1.88; H9 -4.16 -1.03 2.34; C10 -3.12 0.54 1.31; H11 -3.90 1.20 1.73; Mo(s) -0.66 -0.72 -1.44; Mo(s) 1.10 1.32 -0.70; Mo(s) 1.90 -1.15 0.04; Mo(s) -1.59 1.65 0.14; Mo(s) 0.23 -3.19 -0.66; Mo(s) -2.43 -2.67 0.12; Mo(s) -3.21 -0.25 -0.70"}, "run_times": ["a search for a fragment's poses with the learned potential PET-MAD (95 atoms): 496 s on 16 vCPUs (Intel Xeon).", "relaxations with a learned potential, and not DFT (95 atoms): 22 s on one shared H100.", "rev-vdW-DF2 relaxation of a slab, 6 runs (84 to 95 atoms): 71 to 1,130 s each on 16 vCPUs (AMD EPYC, Intel Xeon).", "rev-vdW-DF2 single point on a slab, with a search for lower electronic states, 3 runs (84 to 95 atoms): 55 to 929 s each on 16 vCPUs (AMD EPYC, Intel Xeon).", "r²SCAN+rVV10 single point on a slab, with a search for lower electronic states, 2 runs (84 to 95 atoms): 183 to 248 s each on 16 vCPUs (AMD EPYC).", "optB88-vdW single point on a slab, with a search for lower electronic states, 2 runs (84 to 95 atoms): 74 to 81 s each on 16 vCPUs (AMD EPYC, Intel Xeon).", "RPBE single point on a slab, with a search for lower electronic states, 2 runs (84 to 95 atoms): 66 to 168 s each on 16 vCPUs (AMD EPYC, Intel Xeon).", "rev-vdW-DF2 force constants of an adsorbate by finite differences in the DFT code, 2 runs (95 atoms): 560 to 875 s each on 16 vCPUs (AMD EPYC)."]}